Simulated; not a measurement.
{"formula": "In2SiF6", "space_group": "P-3m1", "property": "relaxed structure and formation energy", "method": {"name": "r²SCAN", "program": "dft", "known_error": "On oxides and halides in our tests, it missed measured formation enthalpies by 0.07 eV per atom and volumes by 1% on average. Its competing phases and elements may have used one too. Put on one zero, their energies agreed within 0.13 meV per atom in nine of ten, but about one magnetic run in fifty ended in another state."}, "notes": ["A learned potential took the relaxation's first steps, and DFT finished it. No distortion of lower symmetry was looked for, except any that an order of spins or orbitals brings, so the crystal may be unstable against one.", "The hull is built from a list of measured and predicted phases of these elements, in the same method. Most of those were relaxed by a learned potential and then loosely by DFT, which in a few left the potential's cell as it was.", "The formation energy is relative to tetragonal In, diamond Si and F₂ molecules.", "The gap of a halide in r²SCAN is typically 25 to 35% too narrow, by our tests."], "values": {"formation_energy_eV_per_atom": -2.739, "energy_above_hull_meV_per_atom": 19, "cohesive_energy_eV_per_atom": 4.38, "band_gap_eV": 4.23, "gap_is_direct": false, "least_direct_gap_eV": 4.31, "density_g_per_cm3": 4.43, "volume_Å3_per_atom": 15.47, "magnetic_order": "none", "dimensions_of_bonding": 3, "is_polar": false, "nearest_neighbours_Å": {"Si–F": 1.7, "In–F": 2.9}, "neighbours": {"In": "12 F (6 at 2.90, 3 at 3.08 and 3 at 3.16 Å) [distorted InF₁₂ anticuboctahedron]", "Si": "6 F at 1.70 Å [SiF₆ octahedron]", "F": "1 Si at 1.70 Å and 4 In (2 at 2.90, 1 at 3.08 and 1 at 3.16 Å)"}, "shortest_distances_of_other_pairs_Å": {"In–Si": 3.6, "In–In": 3.86}, "lowest_mixture_of_other_formulas": [{"formula": "SiF4", "space_group": "I-43m", "share_of_atoms": 0.556, "formation_energy_eV_per_atom": -3.381, "structure_is_from": "the Materials Project"}, {"formula": "InF2", "space_group": "C2/c", "share_of_atoms": 0.333, "formation_energy_eV_per_atom": -2.498, "structure_is_from": "Alexandria"}, {"formula": "In", "share_of_atoms": 0.111}], "energy_above_that_mixture_meV_per_atom": -28}, "structure": {"cell": {"a": 5.684, "c": 4.976}, "sites": [["In", "2d", "1/3", "2/3", 0.2963], ["Si", "1a", 0, 0, 0], ["F", "6i", 0.1419, 0.8581, 0.8057]], "relaxed_in": "r²SCAN", "before_relaxation": {"source": "a calculated one from the Alexandria database", "space_group": "P-3m1", "cell": {"a": 5.773, "c": 5.136}, "sites": [["In", "2d", "1/3", "2/3", 0.2922], ["Si", "1a", 0, 0, 0], ["F", "6i", 0.1417, 0.8583, 0.809]]}}, "notes_on_the_results": {"notes": ["Through its 12 F, In shares faces with 8 In and 3 Si, and corners with 6 In and 3 Si. Through its 6 F, Si shares faces with 6 In, and corners with 6 In.", "The crystal lies 19 meV per atom above another structure of this formula, one built by analogy with a form of In₂TiF₆, in space group Fmmm. That structure has a formation energy of −2.758 eV per atom and 16.7 Å³ per atom, and is listed with 9 atoms in its primitive cell. On its own mesh of k-points, that structure's gap is 3.1 eV in r²SCAN.", "No moments survive from a start with parallel spins.", "The band gap is indirect, from a point near k = (0, 0.37, 0.21) to K. The least direct gap lies at a point near k = (0, 0.39, 0.39). Here k is in the reciprocal axes of the conventional cell."]}, "run_times": {"relaxation_and_ground_state": ["The learned potential PET-MAD, first guess at the structure, which DFT may not use (9 atoms): 17 s on 4 vCPUs (AMD EPYC).", "r²SCAN single point (9 atoms, 80 k-points, spin-polarised): 7 s on 4 vCPUs (AMD EPYC).", "r²SCAN relaxation (9 atoms, 80 k-points, 8 steps): 11 s on 4 vCPUs (AMD EPYC).", "r²SCAN relaxation (9 atoms, 384 k-points, 2 steps): 3 s on 16 vCPUs (AMD EPYC).", "r²SCAN single point with band energies, 3 runs (9 atoms, 80 k-points): from 7 s (bands at 11 k-points) to 8 s (bands at 43 k-points) on 4 vCPUs (AMD EPYC), summing to 23 s.", "Together these used 4.7 vCPU-minutes."]}}